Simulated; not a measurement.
{"formula": "Sc5Mg3", "space_group": "Cmmm", "property": "electric field gradients and quadrupole couplings", "method": {"name": "r²SCAN", "program": "dft", "known_error": "In our tests on 74 crystals, none a known magnet or with a U, 83 quadrupole couplings lay typically 10% from the measured ones, but small ones can be far off, and in four salts with nearly degenerate d orbitals Fe's Mössbauer splittings were mostly 1.6 to 3 times too large."}, "notes": ["The gradients are for atoms at rest. Vzz is the tensor's principal value of largest size. A coupling is the size of eQVzz/h, for the isotope's tabulated quadrupole moment Q (Stone, IAEA, INDC(NDS)-0833, 2021). A site's number counts its element's sites in the structure's order.", "The gradients are those of the magnetic state, whose order, uneven filling of the orbitals or slight distortion can give a site a gradient or an asymmetry that the structure's symmetry forbids. Where it makes a site's atoms differ, the largest is given. An NQR line leaves out the hyperfine field of that order, which would split it."], "caution": "Some of these results are doubtful; see the notes after them.", "structure": {"cell": {"a": 7.628, "b": 10.026, "c": 4.997}, "sites": [["Sc", "2a", 0, 0, 0], ["Sc", "4e", 0.25, 0.25, 0], ["Sc", "4h", 0.2553, 0, 0.5], ["Mg", "2b", 0.5, 0, 0], ["Mg", "4j", 0, 0.2431, 0.5]], "relaxed_in": "r²SCAN", "starting_structure": "a calculated one from the Alexandria database"}, "values": {"sites": {"Sc1": {"Vzz_1e21_V_per_m2": -0.59, "asymmetry": 0.87, "Vzz_axis": "along b", "isotope": "45Sc", "quadrupole_coupling_size_MHz": 3.11, "highest_NQR_line_MHz": 0.613}, "Sc2": {"Vzz_1e21_V_per_m2": 0.38, "asymmetry": 0.2, "Vzz_axis": "at 55° to its shortest bond (to Mg)", "isotope": "45Sc", "quadrupole_coupling_size_MHz": 2.03, "highest_NQR_line_MHz": 0.434}, "Sc3": {"Vzz_1e21_V_per_m2": -0.25, "asymmetry": 0.16, "Vzz_axis": "along b", "isotope": "45Sc", "quadrupole_coupling_size_MHz": 1.31, "highest_NQR_line_MHz": 0.281}, "Mg1": {"Vzz_1e21_V_per_m2": -0.66, "asymmetry": 0.87, "isotope": "25Mg", "quadrupole_coupling_size_MHz": 3.2, "highest_NQR_line_MHz": 0.864}, "Mg2": {"Vzz_1e21_V_per_m2": 0.43, "asymmetry": 0.35, "isotope": "25Mg", "quadrupole_coupling_size_MHz": 2.08, "highest_NQR_line_MHz": 0.611}}}, "ground_state": {"method": "r²SCAN", "program": "dft", "energy_above_hull_meV_per_atom": 51, "magnetic_order": "antiferromagnetic"}, "notes_on_the_results": {"notes": ["At Mg1 and Mg2, a coarser mesh of k-points may change the gradient by up to a quarter, or by 0.04 × 10²¹ V/m² where it is small.", "Where the asymmetry is near 1, Vzz's sign and axis say little.", "The remaining notes are on the crystal's structure and ground state.", "Another structure of this formula, one from Alexandria in space group P4/mmm, lies 45 meV per atom below the crystal.", "DFT often gives a metal weak moments that the real one lacks, so this one's may not be real."]}, "run_times": {"this_property": ["r²SCAN single point with electric field gradients, 2 runs (16 atoms, spin-polarised): 40 s (240 k-points) and 94 s (500 k-points) on 16 vCPUs (AMD EPYC)."]}}